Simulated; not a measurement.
{"formula": "NaLi2AlF6", "space_group": "R3", "property": "electric field gradients and quadrupole couplings", "method": {"name": "r²SCAN", "program": "dft", "known_error": "In our tests on 74 crystals, 83 quadrupole couplings of various elements lay typically 10% from the measured ones, and within 25% four times in five, though small ones can be far off."}, "notes": ["The gradients are for atoms at rest. Vzz is the tensor's principal value of largest size. A coupling is the size of eQVzz/h, for the isotope's tabulated quadrupole moment Q (Stone, IAEA, INDC(NDS)-0833, 2021). A site's number counts its element's sites in the structure's order.", "The remaining notes are on the crystal's structure and ground state.", "The gap of a halide in r²SCAN is typically 25 to 35% too narrow, by our tests."], "structure": {"cell": {"a": 5.047, "c": 13.905}, "sites": [["Na", "3a", 0, 0, 0], ["Li", "3a", 0, 0, 0.207], ["Li", "3a", 0, 0, 0.7169], ["Al", "3a", 0, 0, 0.5111], ["F", "9b", 0.0316, 0.3629, 0.1081], ["F", "9b", 0.0641, 0.6932, 0.2585]], "relaxed_in": "r²SCAN", "starting_structure": "a calculated one from the Alexandria database"}, "values": {"sites": {"Na": {"Vzz_1e21_V_per_m2": 0.29, "asymmetry": 0.0, "isotope": "23Na", "quadrupole_coupling_size_MHz": 0.727, "highest_NQR_line_MHz": 0.364}, "Li1": {"Vzz_1e21_V_per_m2": 0.117, "asymmetry": 0.0, "isotope": "7Li", "quadrupole_coupling_size_MHz": 0.113, "highest_NQR_line_MHz": 0.056}, "Li2": {"Vzz_1e21_V_per_m2": 0.044, "asymmetry": 0.0, "isotope": "7Li", "quadrupole_coupling_size_MHz": 0.042, "highest_NQR_line_MHz": 0.021}, "Al": {"Vzz_1e21_V_per_m2": 0.009, "asymmetry": 0.0, "Vzz_axis": "along c", "isotope": "27Al", "quadrupole_coupling_size_MHz": 0.033, "highest_NQR_line_MHz": 0.01}, "F1": {"Vzz_1e21_V_per_m2": 6.48, "asymmetry": 0.41}, "F2": {"Vzz_1e21_V_per_m2": 5.14, "asymmetry": 0.49}}}, "ground_state": {"method": "r²SCAN", "program": "dft", "energy_above_hull_meV_per_atom": 25, "magnetic_order": "none"}, "notes_on_the_results": {"notes": ["By Löwdin's projections, Al's p orbital along the axis of Vzz holds 0.38 electrons, and the two across it 0.38 each on average. These counts move charge from anions to cations, so they compare only between sites with like neighbours, and to about 0.03 electron. In our tests an imbalance of under 0.2 electron followed the gradient poorly."]}, "run_times": {"this_property": ["r²SCAN single point with electric field gradients (10 atoms, 432 k-points): 12 s on 4 vCPUs (Intel Xeon).", "r²SCAN single point (10 atoms, 432 k-points): 12 s on 4 vCPUs (Intel Xeon).", "Together these used 96 vCPU-seconds."]}}